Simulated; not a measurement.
{"formula": "NaMnPO4", "space_group": "Pnma", "property": "magnetocrystalline anisotropy and orbital moments", "method": {"name": "r²SCAN with spin–orbit coupling, in the projected form, by second variation, without the spins' canting", "program": "dft", "known_error": "On insulators with first-row d³ or high-spin d⁵ ions in our tests, it missed the measured anisotropy by up to 0.35 meV per magnetic atom. On eight of those in the DFT code, second variation missed by up to 0.13 meV, which was half of that crystal's measured value, and gave the wrong sign for one with a tiny anisotropy. r²SCAN has no unique form for spins that can tilt. On 60 random magnets with small cells, in the DFT code but with older PAW data and coarser k-meshes, the spin–orbit part in its multicollinear form, which we trust less, differed from the projected form's by a median of 21%, and had the other sign for 6."}, "notes": ["Spin–orbit coupling is added to the collinear state by second variation. In r²SCAN the spin moments within atomic spheres are Mn ±4.16 μB. This calculation leaves out the U, so its moments and gap differ from the ground state's. Without spin–orbit coupling, and on a rough k-mesh, the gap is about 3.3 eV.", "The anisotropy is for 0 K, and includes the dipolar energy.", "The remaining notes are on the crystal's structure and ground state.", "A real form can lie above another if it is made at high pressure or temperature. DFT can also misrank two forms, as r²SCAN puts rutile above anatase, and hcp Co above bcc.", "In our tests on oxides of divalent Mn or Ni, the gap in r²SCAN with a U was mostly too narrow, by up to 1.8 eV.", "r²SCAN+U can choose the wrong magnetic order, or give one to a crystal that really has none."], "caution": "Some of these results are doubtful; see the notes after them.", "values": {"anisotropy_constant_MJ_per_m3": 0.014, "anisotropy_energy_meV_per_magnetic_atom": 0.007, "easy_axis": "c", "hard_axis": "b", "direction_is_clear_of_the_known_error": false}, "structure": {"cell": {"a": 9.11, "b": 6.889, "c": 5.097}, "sites": [["Na", "4c", 0.1484, 0.25, 0.4748], ["Mn", "4a", 0, 0, 0], ["P", "4c", 0.3235, 0.25, 0.973], ["O", "4c", 0.1522, 0.25, 0.9582], ["O", "4c", 0.3789, 0.25, 0.2605], ["O", "8d", 0.1214, 0.5679, 0.3317]], "relaxed_in": "r²SCAN+U (U = 1.7 eV on Mn)", "starting_structure": "a measured one from the Crystallography Open Database"}, "ground_state": {"method": "r²SCAN+U", "program": "dft", "energy_above_hull_meV_per_atom": 9, "magnetic_order": "antiferromagnetic"}, "notes_on_the_results": {"notes": ["In the calculated order, spins are opposed in all of the Mn–Mn pairs at 3.44 Å. The real crystal's pattern can be another.", "The easiest direction comes out as c. Spins along a cost 0.0070 meV per magnetic atom more, and along b, the hardest, 0.1004. The barrier between the first two is K = 0.0139 MJ/m³. K is less than semilocal functionals usually miss by in an insulator, so which direction is easier isn't settled.", "In meV per magnetic atom, the energy along a less that along c is made of +0.0025 from spin–orbit coupling in second variation and +0.0045 from the dipolar fields between the atoms (without a sample's shape). Half the change in each element's spin–orbit energy is Na +0.0000, Mn +0.0045, P +0.0002, O −0.0020. That splits what two elements cause together equally between them, and would add up to the first part if second order were exact.", "Orbital moments projected on orthogonalised (Löwdin) atomic orbitals are all under 0.002 μB.", "The dipolar part is summed over the spin density of the run without spin–orbit coupling. It leaves out each atom's field on itself, taking an atom to be all the points that lie nearest to it. With touching spheres as the atoms, it would be −0.0002 meV per magnetic atom, in place of +0.0045.", "In its projected form, r²SCAN sees the spin density only along the direction that is being tested, so a tilt of the spins away from that direction has no exchange field. Symmetry lets the spins cant when they lie along some of these directions. The projected form leaves out the energy of that canting, which can exceed the whole anisotropy, and reverse its sign. Second variation in the multicollinear form, which includes canting but can also give an ion a false anisotropy, above all one of spin ½, would make the whole energy along a less that along c +0.0122 meV per magnetic atom, in place of +0.0070.", "The finest k-mesh has 256 points, with a smearing of 0.05 eV. The directions are compared by their free energies at that smearing. The PAW data and the cutoff, of 594 eV, are the defaults of the DFT code.", "The remaining notes are on the crystal's structure and ground state.", "The crystal lies 9 meV per atom above another structure of this formula, one from the Materials Project in space group Pnma too but with its atoms arranged differently."]}, "run_times": {"this_property": ["r²SCAN single point (28 atoms, 32 k-points, spin-polarised): 83 s on 4 vCPUs (Intel Xeon).", "NumPy and SciPy, dipolar sum over the spin density: 61 s on 4 vCPUs (Intel Xeon).", "r²SCAN single point with force-theorem magnetic anisotropy, continued from the converged state, 3 runs (28 atoms, 32 k-points, spin-polarised): from 4.2 min to 15 min (256-point k-mesh for the non-self-consistent bands) on 4 vCPUs (Intel Xeon), summing to 31 min.", "Together these used 2.2 vCPU-hours."]}}